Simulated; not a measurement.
{"material": "amorphous SiO₂/largely crystalline HfO₂ with an oxide layer of 50% La and 50% Sr", "family": "dipole layers between amorphous silica and largely crystalline hafnia", "design": {"dopant": "La", "codopant": "Sr", "share": 50}, "added_cations_1e14_per_cm2": {"La": 3.63, "Sr": 3.63}, "method": "Learned potentials made this structure. NEP89 quenched the two films, and PET-MAD relaxed them, and then, with every mass set to 25 u, melted the middle of the stack at 5000 K, held it at 3200 K for 4.5 ps, cooled it to 1400 K in 9 ps and then to 100 K, and relaxed it. r²SCAN at 500 eV (PAW, Γ point, dipole correction) then relaxed it for up to 12 steps, towards 0.12 eV/Å. Atoms tagged 0 stayed where the potentials put them, and those tagged 2 moved as one body. The undoped stacks' and crystalline oxides' values were calculated beforehand in the DFT code, with the same PAW files. A threshold shift is the vacuum step of a blank, which is the same stack with a layer of HfO₂, less this stack's.", "check_against_measurements": "This method missed its check: for six elements, differences between mean shifts were 0.32 V off, where 0.25 was allowed and predicting no change gives 0.44. That supports a large change's direction, and not its size. The other quantities are unchecked. Measured with Sr alone, in other stacks: the most negative of five caps of unknown dose (Kirsch et al., Applied Physics Letters, 2008), whose shifts were 0.25 to 0.6 V in size (Sivasubramani et al., VLSI Symposium 2007).", "limits": "There is no silicon channel, gate metal or fixed charge, and the layer was put at the interface by hand. The potentials have no explicit long-range electrostatics. PET-MAD's energies favour large dipoles more than r²SCAN's do, so it probably exaggerates differences between layers. The slab's free faces can set its gap. The melt's height is fixed by an assumed volume for each oxide, which the added thickness mostly repeats.", "note": "This is one small glass. Its step scatters from glass to glass by 0.6 to 1.2 V, depending on the layer, so only the mean of many is a prediction. A state's shares are as the DFT code divides it among the atoms, and another division would give other shares.", "zero_of_the_shifts": "The blank only adds HfO₂ to HfO₂, which should shift nothing, yet its vacuum step lies 0.26 ± 0.05 V from that of the stack with no layer, for an unknown cause. So the zero of these shifts is unsure by about that much, and those from the blank were mostly more negative than the measured ones.", "threshold_shift_of_all_cells_V": {"mean": -0.976, "standard_error": 0.083, "cells": 127, "mean_from_the_stack_with_no_layer": -0.716}, "r2SCAN": {"vacuum_step_hafnia_less_silica_eV": -0.301, "slab_gap_eV": 4.153, "highest_filled_state_shares": {"O": 0.95, "Si": 0.04, "Hf": 0.0, "La": 0.0, "Sr": 0.01}, "lowest_empty_state_shares": {"O": 0.66, "Si": 0.2, "Hf": 0.02, "La": 0.05, "Sr": 0.08}, "threshold_shift_V": -1.249, "largest_force_left_eV_per_angstrom": 0.084, "dopants": {"La": {"effective_coordination_number": 6.17, "oxygen_bond_angstrom": 2.447, "share_of_its_oxygens_on_Si": 0.44, "share_of_its_oxygens_on_Hf": 0.64}, "Sr": {"effective_coordination_number": 5.5, "oxygen_bond_angstrom": 2.525, "share_of_its_oxygens_on_Si": 0.95, "share_of_its_oxygens_on_Hf": 0.11}}, "Si_O_Si_bridges": 39, "oxygens_on_one_Si": 18, "O_O_bonds": 0}, "structure_from_the_learned_potentials": {"cell_angstrom": [10.5, 10.5, 30.0], "elements": "O O Si O O O O O O O Si O O O Si Si O O Si Si O O Si Si O O Si O Si Si O Si Si Si Si Si O Si Si O Si O Si O O O O O Si O O O O O O Si O O O O O O O Si O O Si O O O O O Hf O O Hf O O O O O Hf Hf Hf O Hf O O O O Hf O O O Hf O O Hf Hf O O O O O O O Hf O O O Hf Hf Hf O O O O O O O O Hf O O O Hf Hf Hf O Hf O Hf O O Hf O O O O Hf Hf Hf O O La La Sr O La Sr O O O Sr O O O O O La O Sr", "tags": "010111010010110100001001011111000111000000000101000011110111110111111000211212212211112222212211112211211212211121122121221121121222211211221221111111111111111111", "positions_angstrom": [[8.918, 8.432, 8.668], [0.575, 0.42, 14.121], [9.775, 1.052, 7.434], [8.904, 7.588, 11.268], [0.518, 8.762, 10.263], [6.871, 10.204, 11.222], [4.837, 8.443, 8.266], [0.991, 8.001, 17.627], [6.283, 1.078, 8.882], [0.777, 1.049, 6.847], [9.282, 7.413, 12.856], [5.702, 6.305, 5.837], [9.942, 9.533, 16.008], [4.798, 6.41, 10.226], [7.134, 6.383, 6.71], [0.872, 10.178, 15.562], [3.78, 4.45, 5.582], [2.109, 9.531, 5.722], [1.842, 8.138, 6.563], [5.511, 2.351, 8.236], [8.715, 8.655, 13.684], [2.535, 3.349, 7.536], [4.111, 5.93, 6.233], [8.767, 3.366, 10.663], [6.579, 3.515, 8.013], [4.318, 10.312, 16.199], [0.405, 1.533, 10.223], [3.49, 5.137, 12.384], [1.943, 8.567, 10.919], [9.771, 7.687, 9.873], [4.159, 5.885, 7.857], [8.142, 3.76, 7.735], [2.794, 3.078, 9.105], [1.533, 0.352, 12.786], [3.48, 5.688, 10.887], [10.008, 8.632, 17.377], [8.94, 2.442, 7.135], [2.239, 0.499, 6.42], [9.228, 8.556, 7.077], [8.087, 7.658, 6.308], [5.133, 6.892, 8.7], [8.111, 5.044, 6.71], [3.501, 2.99, 6.272], [4.367, 2.756, 9.305], [4.866, 2.257, 6.762], [2.061, 9.278, 12.41], [2.849, 6.98, 5.914], [5.458, 1.861, 11.435], [3.508, 9.333, 8.595], [3.264, 0.193, 7.701], [6.653, 6.576, 8.252], [2.259, 8.384, 8.132], [10.418, 6.294, 9.554], [2.466, 7.03, 11.032], [10.354, 2.966, 10.76], [5.415, 10.076, 15.023], [0.204, 7.961, 6.62], [2.671, 4.516, 9.99], [7.966, 2.006, 10.823], [8.252, 6.227, 13.533], [5.088, 8.75, 14.094], [1.477, 0.441, 16.86], [8.663, 4.085, 9.246], [6.602, 1.118, 10.558], [3.181, 9.453, 10.179], [8.632, 4.298, 11.969], [7.768, 4.671, 13.35], [1.88, 1.898, 9.681], [1.949, 9.008, 15.258], [9.102, 10.183, 6.825], [2.8, 1.732, 5.489], [9.939, 0.973, 9.054], [10.315, 7.983, 24.084], [5.007, 10.393, 20.917], [7.608, 2.185, 17.583], [6.814, 2.735, 24.087], [5.112, 5.068, 20.817], [1.568, 4.028, 24.458], [3.315, 1.26, 22.697], [5.024, 7.932, 20.368], [10.313, 9.235, 22.501], [3.315, 2.734, 24.084], [7.095, 3.828, 16.419], [10.439, 9.108, 20.483], [10.36, 2.041, 18.813], [8.602, 6.164, 18.955], [8.565, 1.59, 24.511], [3.315, 6.511, 22.699], [6.816, 6.51, 22.698], [8.563, 9.278, 24.459], [8.565, 5.398, 22.986], [8.616, 10.196, 20.826], [10.316, 6.512, 22.695], [1.564, 1.588, 24.509], [1.721, 1.24, 18.881], [3.127, 7.724, 18.778], [3.291, 10.257, 18.695], [10.366, 3.663, 20.309], [3.315, 7.984, 24.086], [5.064, 1.588, 24.51], [1.481, 10.486, 20.626], [6.595, 5.752, 16.39], [10.314, 1.261, 22.698], [5.591, 0.833, 13.999], [7.137, 4.675, 18.604], [5.065, 6.838, 24.511], [2.966, 8.912, 17.077], [6.814, 9.234, 22.502], [10.314, 3.985, 22.504], [10.011, 7.326, 19.794], [6.619, 9.181, 20.394], [8.539, 1.08, 18.973], [6.816, 7.983, 24.086], [10.397, 4.995, 18.768], [4.108, 7.47, 16.403], [5.06, 4.029, 24.459], [8.561, 4.03, 24.461], [8.934, 7.433, 17.216], [6.815, 1.261, 22.699], [3.15, 2.492, 18.486], [8.567, 6.838, 24.511], [5.065, 0.148, 22.986], [8.57, 5.137, 20.812], [1.446, 5.158, 20.889], [3.314, 3.984, 22.501], [3.418, 3.73, 20.221], [6.777, 3.824, 20.428], [1.563, 0.148, 22.983], [8.427, 2.533, 20.384], [5.064, 5.398, 22.986], [5.064, 9.278, 24.459], [8.563, 0.149, 22.986], [6.814, 3.983, 22.503], [1.671, 7.942, 20.758], [3.399, 9.062, 20.388], [1.563, 9.279, 24.457], [1.651, 2.656, 20.49], [5.24, 2.672, 19.94], [3.315, 9.233, 22.501], [10.315, 2.734, 24.087], [1.489, 6.469, 19.33], [1.564, 5.398, 22.986], [1.563, 6.838, 24.511], [3.084, 5.163, 18.886], [5.069, 6.407, 18.446], [4.664, 2.923, 13.385], [4.653, 10.086, 12.103], [6.825, 10.442, 18.858], [7.24, 7.646, 15.348], [3.02, 7.247, 14.092], [0.478, 0.642, 11.56], [2.808, 1.279, 12.871], [7.242, 7.533, 19.347], [8.119, 0.365, 13.482], [6.891, 9.893, 15.666], [8.183, 3.775, 14.656], [6.215, 4.532, 13.106], [5.41, 3.052, 15.976], [0.291, 6.921, 13.074], [5.153, 1.374, 17.867], [9.795, 9.784, 18.566], [0.614, 5.216, 11.459]]}, "structure_after_r2SCAN": {"cell_angstrom": [10.5, 10.5, 30.0], "elements": "O O Si O O O O O O O Si O O O Si Si O O Si Si O O Si Si O O Si O Si Si O Si Si Si Si Si O Si Si O Si O Si O O O O O Si O O O O O O Si O O O O O O O Si O O Si O O O O O Hf O O Hf O O O O O Hf Hf Hf O Hf O O O O Hf O O O Hf O O Hf Hf O O O O O O O Hf O O O Hf Hf Hf O O O O O O O O Hf O O O Hf Hf Hf O Hf O Hf O O Hf O O O O Hf Hf Hf O O La La Sr O La Sr O O O Sr O O O O O La O Sr", "tags": "010111010010110100001001011111000111000000000101000011110111110111111000211212212211112222212211112211211212211121122121221121121222211211221221111111111111111111", "positions_angstrom": [[8.918, 8.432, 8.668], [0.478, 0.433, 14.045], [9.775, 1.052, 7.434], [8.854, 7.49, 11.204], [0.486, 8.735, 10.262], [6.885, 10.185, 11.214], [4.837, 8.443, 8.266], [0.797, 7.998, 17.531], [6.283, 1.078, 8.882], [0.777, 1.049, 6.847], [9.205, 7.376, 12.802], [5.702, 6.305, 5.837], [9.773, 9.538, 15.905], [4.785, 6.409, 10.222], [7.134, 6.383, 6.71], [0.716, 10.166, 15.48], [3.78, 4.45, 5.582], [2.109, 9.531, 5.722], [1.842, 8.138, 6.563], [5.511, 2.351, 8.236], [8.614, 8.635, 13.58], [2.535, 3.349, 7.536], [4.111, 5.93, 6.233], [8.766, 3.35, 10.658], [6.579, 3.515, 8.013], [4.173, 10.256, 16.132], [0.412, 1.531, 10.206], [3.427, 5.132, 12.372], [1.914, 8.56, 10.908], [9.763, 7.649, 9.848], [4.159, 5.885, 7.857], [8.142, 3.76, 7.735], [2.794, 3.078, 9.105], [1.49, 0.336, 12.753], [3.461, 5.69, 10.879], [9.819, 8.627, 17.271], [8.94, 2.442, 7.135], [2.239, 0.499, 6.42], [9.228, 8.556, 7.077], [8.087, 7.658, 6.308], [5.133, 6.892, 8.7], [8.111, 5.044, 6.71], [3.501, 2.99, 6.272], [4.367, 2.756, 9.305], [4.866, 2.257, 6.762], [2.028, 9.27, 12.394], [2.849, 6.98, 5.914], [5.422, 1.801, 11.41], [3.508, 9.333, 8.595], [3.264, 0.193, 7.701], [6.653, 6.576, 8.252], [2.259, 8.384, 8.132], [10.443, 6.281, 9.494], [2.45, 7.031, 11.017], [10.356, 2.958, 10.735], [5.31, 10.039, 14.992], [0.204, 7.961, 6.62], [2.664, 4.519, 9.969], [7.942, 2.009, 10.818], [8.193, 6.189, 13.496], [5.007, 8.714, 14.059], [1.302, 0.451, 16.761], [8.663, 4.085, 9.246], [6.594, 1.097, 10.554], [3.149, 9.454, 10.168], [8.679, 4.264, 11.98], [7.718, 4.633, 13.293], [1.891, 1.889, 9.673], [1.78, 8.986, 15.181], [9.102, 10.183, 6.825], [2.8, 1.732, 5.489], [9.939, 0.973, 9.054], [10.081, 7.934, 23.973], [4.781, 10.351, 20.802], [7.394, 2.167, 17.503], [6.58, 2.686, 23.975], [4.88, 5.033, 20.698], [1.333, 3.979, 24.347], [3.08, 1.21, 22.586], [4.81, 7.891, 20.271], [10.079, 9.185, 22.389], [3.08, 2.684, 23.973], [6.924, 3.82, 16.36], [10.219, 9.067, 20.383], [10.137, 2.017, 18.715], [8.384, 6.14, 18.838], [8.331, 1.54, 24.4], [3.08, 6.461, 22.588], [6.582, 6.46, 22.587], [8.329, 9.229, 24.347], [8.331, 5.348, 22.874], [8.388, 10.154, 20.717], [10.081, 6.463, 22.584], [1.329, 1.538, 24.398], [1.501, 1.215, 18.801], [2.912, 7.692, 18.688], [3.071, 10.238, 18.602], [10.134, 3.627, 20.196], [3.081, 7.934, 23.974], [4.83, 1.538, 24.399], [1.253, 10.445, 20.532], [6.444, 5.749, 16.295], [10.08, 1.212, 22.587], [5.491, 0.801, 13.981], [6.909, 4.641, 18.49], [4.831, 6.788, 24.399], [2.784, 8.881, 16.999], [6.58, 9.184, 22.391], [10.08, 3.935, 22.393], [9.785, 7.293, 19.685], [6.403, 9.149, 20.288], [8.319, 1.049, 18.881], [6.582, 7.933, 23.974], [10.172, 4.959, 18.652], [3.893, 7.424, 16.316], [4.826, 3.979, 24.348], [8.327, 3.98, 24.349], [8.758, 7.42, 17.116], [6.581, 1.211, 22.587], [2.92, 2.468, 18.386], [8.333, 6.788, 24.4], [4.83, 0.098, 22.874], [8.336, 5.111, 20.69], [1.221, 5.115, 20.77], [3.08, 3.934, 22.389], [3.178, 3.71, 20.116], [6.55, 3.791, 20.325], [1.329, 0.099, 22.872], [8.19, 2.499, 20.283], [4.83, 5.349, 22.875], [4.83, 9.228, 24.348], [8.329, 0.1, 22.874], [6.58, 3.933, 22.391], [1.443, 7.903, 20.648], [3.184, 9.022, 20.29], [1.328, 9.229, 24.345], [1.421, 2.619, 20.394], [5.014, 2.648, 19.841], [3.08, 9.183, 22.39], [10.08, 2.684, 23.975], [1.267, 6.439, 19.224], [1.33, 5.349, 22.875], [1.329, 6.788, 24.399], [2.85, 5.127, 18.769], [4.857, 6.371, 18.37], [4.601, 2.909, 13.362], [4.637, 10.048, 12.072], [6.602, 10.426, 18.762], [7.118, 7.618, 15.252], [2.906, 7.21, 14.054], [0.462, 0.613, 11.514], [2.755, 1.272, 12.835], [7.027, 7.508, 19.228], [8.047, 0.358, 13.492], [6.776, 9.867, 15.648], [8.052, 3.743, 14.623], [6.19, 4.476, 12.928], [5.241, 3.073, 15.869], [0.224, 6.921, 13.023], [4.937, 1.362, 17.791], [9.591, 9.764, 18.461], [0.606, 5.208, 11.446]]}, "run_times": ["melt and quench of 2 cells with the learned potential PET-MAD, 64 runs (162 atoms): 2,197 to 5,242 s each on 4 vCPUs (AMD EPYC, Intel Xeon).", "r²SCAN relaxation, 128 runs (162 atoms): 117 to 1,333 s each on 16 vCPUs (AMD EPYC, Intel Xeon).", "HSE06 single point, 4 runs (162 atoms): 443 to 691 s each on 16 vCPUs (AMD EPYC)."]}